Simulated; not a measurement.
{"formula": "BaBeSiO4", "space_group": "Cm", "property": "Pockels effect", "method": {"name": "r²SCAN perturbation theory for χ⁽²⁾, the Raman tensors, the Born charges and the vibrations at Γ, in a clamped cell at 0 K and at low optical frequency", "program": "The DFT code, with our own scripts for combining those by Veithen, Gonze and Ghosez's formula", "known_error": "In our tests on ten bulk crystals with gaps over 1.5 eV in r²SCAN, a main entry was typically 16% from the measured one and 0.6 to 1.3 times it, but three or four times off against films of AlN and GaN, and other entries were rougher."}, "notes": ["r is in Voigt's notation, with x along a, y along b and z normal to both. Symmetry gives the entries that aren't listed, and all change sign in the inverted crystal.", "Each largest value is over all polarisations of the light and directions of the field. The field's sense, which isn't given, is the one that makes r positive, and its parts' signs follow that.", "A field E changes the refractive index n by −n³rE/2.", "The electrons' and the ions' parts are given for the six largest entries only.", "The remaining notes are on the crystal's structure and ground state.", "A real form can lie above another if it is made at high pressure or temperature. DFT can also misrank two forms, as r²SCAN puts rutile above anatase, and hcp Co above bcc.", "The gap in r²SCAN is typically 20 to 30% too narrow, by our tests."], "values": {"largest_r_pm_per_V": 3.3, "largest_n3r_pm_per_V": 15.5, "largest_n3r_over_the_permittivity_along_the_field_pm_per_V": 1.84, "of_the_largest_r": {"light_polarised": "at θ = 1° from z and φ = 180° from x", "field": "at θ = 40° from z and φ = 180° from x", "electrons_part_pm_per_V": 0.94, "ions_part_pm_per_V": 2.36, "clamped_permittivity_along_the_field": 8.45, "vibrations_that_give_most": [{"frequency_cm-1": 127, "part_pm_per_V": 2.21, "kinetic_energy": "42% on Ba, 40% on O and 14% on Si"}]}, "r_pm_per_V": {"r33": -2.49, "r11": -2.36, "r31": 2.18, "r42": 1.89, "r62": 1.51, "r51": 1.5, "r13": 1.5, "r23": 1.47, "r53": 1.37, "r21": 1.27}, "electrons_parts_pm_per_V": {"r33": -0.69, "r11": -0.89, "r31": 0.63, "r42": 0.37, "r62": 0.11, "r51": 0.26}, "ions_parts_pm_per_V": {"r33": -1.8, "r11": -1.47, "r31": 1.54, "r42": 1.52, "r62": 1.4, "r51": 1.24}, "refractive_indices_for_light_polarised": {"at θ = 44° from z and φ = 180° from x": 1.664, "at θ = 46° from z and φ = 0° from x": 1.687, "along b": 1.69}}, "structure": {"cell": {"a": 8.804, "b": 5.241, "c": 5.024, "beta": 124.39}, "sites": [["Ba", "2a", 0, 0, 0], ["Be", "2a", 0.2711, 0, 0.7694], ["Si", "2a", 0.5198, 0, 0.5183], ["O", "2a", 0.3432, 0, 0.1457], ["O", "2a", 0.452, 0, 0.7595], ["O", "4b", 0.1458, 0.2491, 0.5878]], "relaxed_in": "r²SCAN", "starting_structure": "a calculated one from the Materials Project"}, "ground_state": {"method": "r²SCAN", "program": "dft", "energy_above_hull_meV_per_atom": 8, "magnetic_order": "none"}, "notes_on_the_results": {"notes": ["The electrons' response keeps r²SCAN's own gap, which is about 5.2 eV on its k-mesh, though a mesh can miss the band edges. The cell is clamped, as above its acoustic resonances, so the part that a piezoelectric strain adds is left out.", "The product n³r is largest for about the same light and field as r.", "The ratio of n³r to the clamped permittivity along the field is largest for about the same light and field as r.", "The remaining notes are on the crystal's structure and ground state.", "The crystal lies 8 meV per atom above another structure of this formula, one from our own calculations in space group P6_3."]}, "run_times": {"this_property": ["r²SCAN DFPT Raman tensors and χ⁽²⁾ with their ground state (7 atoms, 3×3×3 k-mesh, 80-point k-mesh for the density and further k-points of its own for the field's response): 20 s on 16 vCPUs (Intel Xeon).", "r²SCAN DFPT Γ-point phonons, permittivity and Born charges with their ground state (7 atoms, 105 k-points, further k-points of its own for the field's response): 11 s on 16 vCPUs (AMD EPYC).", "Together these used 8.3 vCPU-minutes."]}}